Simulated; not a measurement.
{"formula": "C12H10CdCl2N6S2", "space_group": "P2/c", "property": "band gap", "method": {"name": "HSE06, without phonons or spin–orbit coupling, but for the values that name the coupling", "program": "dft", "known_error": "In our tests on 150 semiconductors to which it gave 1 to 4 eV, HSE06 missed the measured gap by 0.3 eV on average, and was up to about 1 eV too narrow in ionic ones."}, "notes": ["HSE06's band edges were sought on its k-mesh, at points where the ground state's bands lie at or near their edges, and where its own levels pointed to a narrower gap. So a place that symmetry doesn't fix is usually taken from those bands, and is only rough.", "Coordinates of k are in the reciprocal axes of the conventional cell."], "caution": "The crystal's structure or ground state is in some doubt; see the notes after the results.", "values": {"band_gap_eV": 1.14, "gap_type": "indirect", "valence_top_at": "zone-boundary point k = (0.5, 0, 0)", "conduction_bottom_at": "zone-boundary point k = (0.5, 0.5, 0)", "least_direct_gap_eV": 1.44, "least_direct_gap_at": "near k = (0.45, 0.08, −0.01)", "band_gap_with_spin_orbit_eV": 1.14}, "structure": {"cell": {"a": 14.583, "b": 3.846, "c": 16.332, "beta": 116.4}, "sites": [["Cd", "2e", 0, 0.0154, 0.25], ["C", "4g", 0.1878, 0.0919, 0.597], ["C", "4g", 0.25, 0.1785, 0.3407], ["C", "4g", 0.277, 0.1765, 0.6725], ["C", "4g", 0.2807, 0.153, 0.0238], ["C", "4g", 0.3703, 0.0913, 0.6727], ["C", "4g", 0.3723, -0.0729, 0.597], ["N", "4g", 0.1675, 0.0537, 0.3056], ["N", "4g", 0.1924, 0.0694, 0.0258], ["N", "4g", 0.4597, 0.1379, 0.7549], ["H", "4g", 0.1125, 0.1457, 0.5919], ["H", "4g", 0.1255, 0.1483, 0.9709], ["H", "4g", 0.2754, 0.3, 0.7315], ["H", "4g", 0.2753, 0.2859, 0.9634], ["H", "4g", 0.4442, -0.1428, 0.5968], ["S", "4g", 0.3643, 0.337, 0.3901], ["Cl", "4g", 0.0125, 0.4755, 0.8729]], "relaxed_in": "r²SCAN+rVV10", "starting_structure": "a measured one from the Crystallography Open Database"}, "ground_state": {"method": "r²SCAN+rVV10", "program": "dft", "energy_above_hull_meV_per_atom": 295, "band_gap_eV": 0.47, "magnetic_order": "none"}, "notes_on_the_results": {"notes": ["Spin–orbit coupling doesn't change the gap in r²SCAN on this structure, and so is taken not to change HSE06's.", "The remaining notes are on the crystal's structure and ground state.", "The crystal's relaxation moved far from the starting structure."]}, "run_times": {"this_property": ["HSE06 single point with band energies (66 atoms, 15 k-points, bands at 9 k-points): 59 s on 32 vCPUs (AMD EPYC).", "r²SCAN single point, 2 runs (66 atoms): 12 s (18 k-points) and 12 s (56 k-points) on 16 vCPUs (AMD EPYC).", "r²SCAN single point with band energies, 3 runs (66 atoms, 32 k-points): from 19 s (bands at 15 k-points) to 42 s (bands at 73 k-points) on 16 vCPUs (AMD EPYC), summing to 95 s.", "r²SCAN+SOC single point with band energies (66 atoms, 21 k-points, with a search for the band edges over many further k-points): 44 s on 16 vCPUs (AMD EPYC).", "Together these used 75 vCPU-minutes.", "Of these, the runs added for a study of the band edges with spin–orbit coupling (methods run: r²SCAN, r²SCAN+SOC) used 43 vCPU-minutes.", "A calculation may also rest on runs that weren't added for it."]}}